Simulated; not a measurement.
{"molecule": "AsHCl2", "what": "The cross section and rate for the ionisation of dichloroarsine by electrons, with its polarisability, in the gas", "formula": "HAsCl2", "about": "Each species is calculated as one molecule in vacuum, in its lowest form found. Molecules are chosen to fill series, and some have never been made.", "series": ["The ions of MHCl2, in the gas", "The ions of AsCl2X, in the gas", "The ions of AsHX2, in the gas", "The ions of AsH₃₋ₙClₙ, in the gas", "The ions of AsHClₙ, in the gas"], "method": {"structure": "The lowest form found of the neutral, a singlet, from starts that the learned potential OrbMol-v2 proposed. It was relaxed in ωB97X-D3(BJ), in PySCF.", "cross_section": "The binary-encounter-Bethe (BEB) model of Kim and Rudd (Phys. Rev. A 50, 3954), a formula with no fitted constant, on the binding and kinetic energies of Hartree–Fock orbitals from PySCF 2.15.1. Those are in def2-TZVP. The level with the largest share (94%) of the orbital that ωB97X-D3(BJ)'s ion lacks is moved to ωB97M-V's vertical ionisation energy, as is any that lies above that, and the others keep Hartree–Fock's energies, which are often too deep. The rates depend strongly on those levels, so they're rougher than the peak. It's the total over all the ions that a collision gives, but leaves out excitation followed by autoionisation. Orbitals of like energies are listed together. Atoms beyond Ne have that basis uncontracted, and SBKJC core potentials, after Huo and Kim (Chem. Phys. Lett. 319, 576). Ionisation from those cores is left out.", "on_G₀W₀'s_levels": "The same sum, on ωB97X-D3(BJ)'s orbitals in that basis, with their binding energies from PySCF's G₀W₀ (density-fitted, by analytic continuation), and with no level moved. Each estimates a band of the photoelectron spectrum, without spin–orbit coupling, though beyond about 20 eV a real band often breaks up into satellites. Levels that DFT puts deeper than 40 eV only keep DFT's energies, and are marked so. A level's make-up is Löwdin's, in the free atoms' orbitals.", "dipole_and_polarisability": "ωB97M-V without its VV10 term, in PySCF, with all electrons in x2c-TZVPPall and diffuse functions. The polarisability is the electronic part alone, from the dipole in small static fields."}, "checks_against_measurements": ["On 13 measured peak cross sections of main-group molecules (etchants, CO2 and halides of Si, Ga, Ge and Sn), BEB on Hartree–Fock's levels is off by a mean of 1.54 Å² (20.6%), and it misses the limits that were set beforehand (20% in values, 50% in their differences, and 85% of those with the right sign). Its mean signed error is -9.8%, and its largest is 3.71 Å². Its differences between related molecules are 38% off, and 10 of the 11 that are clearly not zero have the right sign. On those 13, BEB on G₀W₀'s levels is off by 22.7%, and misses the limits too. On 7 more (alcohols, oxides of nitrogen and C2H2), which are too few to judge, the two are off by 12.5% and 20.6%, or 16.1% and 19.5% with a rough value for SiMe4.", "The rates, and the cross sections away from the peak, aren't checked.", "On 240 measured photoelectron bands up to 20 eV, of 50 small closed-shell molecules with no metal (matched in order), G₀W₀ is off by a mean of 0.24 eV (1.6%) and at most 1.0 eV, which passes the limit of 3% that was set beforehand. On 58 measured first bands of closed shells, many with heavy atoms, G₀W₀ is off by a mean of 0.15 eV (1.3%) and at most 0.5 eV, which passes the limit of 3% that was set beforehand. Radicals' aren't checked.", "On 16 measured polarisabilities (of hydrides, halides, three metallocenes and OsO4), ωB97M-V is off by a mean of 0.31 Å³ (3.6%), which passes the limit of 6% that was set beforehand, as do its trends. It had no case like this one, so this counts as unchecked."], "vertical_ionisation_energy_eV": {"ωB97M-V": 10.4, "PBE0-D3(BJ)": 10.24, "r²SCAN-D4": 10.11, "B2GP-PLYP-D3(BJ)": 10.35, "CCSD(T)": 10.44}, "Hartree–Fock_orbitals_[binding_eV,kinetic_eV,electrons]": [[10.8, 20.3, 2, "moved to the ionisation energy"], [12.4, 24.6, 2], [12.7, 23.0, 2], [12.9, 23.3, 2], [14.1, 19.2, 2], [15.0, 21.3, 2], [15.4, 17.1, 2], [22.3, 13.8, 2], [29.5, 14.8, 2], [30.7, 12.4, 2]], "BEB_cross_section_Å²": {"12 eV": 0.248, "15 eV": 1.37, "20 eV": 3.99, "30 eV": 7.3, "50 eV": 9.8, "70 eV": 10.1, "100 eV": 9.61, "200 eV": 7.31, "500 eV": 4.14, "1000 eV": 2.47}, "its_peak": {"eV": 67, "Å²": 10.1}, "BEB_rate_coefficient_for_Maxwellian_electrons_m³_per_s": {"kT = 2 eV": {"value": 2e-16, "with_the_methods'_highest_and_lowest_ionisation_energies": [2e-16, 2.3e-16]}, "kT = 3 eV": {"value": 1.9e-15, "with_the_methods'_highest_and_lowest_ionisation_energies": [1.9e-15, 2e-15]}, "kT = 5 eV": {"value": 1.4e-14, "with_the_methods'_highest_and_lowest_ionisation_energies": [1.4e-14, 1.4e-14]}, "kT = 10 eV": {"value": 7.2e-14, "with_the_methods'_highest_and_lowest_ionisation_energies": [7.2e-14, 7.4e-14]}}, "on_G₀W₀'s_levels": {"G₀W₀_levels_[binding_eV,kinetic_eV,electrons,make-up]": [[10.5, 21.3, 2, "49% Cl 3p, 29% As 4p"], [11.7, 24.8, 2, "99% Cl 3p"], [12.1, 23.3, 4, "94% Cl 3p"], [13.3, 18.6, 2, "69% Cl 3p, 24% As 4p"], [14.3, 21.3, 2, "73% Cl 3p, 20% As 4p"], [14.6, 17.0, 2, "40% Cl 3p, 35% As 4p"], [20.2, 14.3, 2, "47% As 4s, 22% Cl 3s"], [25.3, 14.9, 2, "89% Cl 3s"], [26.3, 12.1, 2, "70% Cl 3s"]], "BEB_cross_section_Å²": {"12 eV": 0.248, "15 eV": 1.78, "20 eV": 4.62, "30 eV": 8.28, "50 eV": 10.9, "70 eV": 11.1, "100 eV": 10.5, "200 eV": 7.91, "500 eV": 4.45, "1000 eV": 2.64}, "its_peak": {"eV": 64, "Å²": 11.2}, "BEB_rate_coefficient_for_Maxwellian_electrons_m³_per_s": {"kT = 2 eV": 2.5e-16, "kT = 3 eV": 2.3e-15, "kT = 5 eV": 1.6e-14, "kT = 10 eV": 8.3e-14}, "agreement": "Its first level, at 10.52 eV, is 1% above ωB97M-V's vertical ionisation energy. Its peak is 10% above that on Hartree–Fock's levels, and its rate at kT = 3 eV is 20% above theirs."}, "in_ωB97M-V": {"dipole_moment_D": 1.98, "mean_polarisability_Å³": 9.06}, "atoms_in_ωB97X-D3(BJ)_Å": "As 0.000 0.000 0.000; H -0.925 -0.305 -1.168; Cl 1.770 0.101 -1.245; Cl -0.538 2.097 0.075", "run_times": ["ωB97X-D3(BJ) relaxations of a neutral species, with its vibrations, and its single points in four functionals and with spin–orbit coupling, and its ions at that structure, its Hartree–Fock orbitals and its dipole in small fields, in PySCF (4 atoms): 123 s on 4 vCPUs (AMD EPYC).", "ωB97X-D3(BJ) single points of a neutral and its cation, with the neutral's Hartree–Fock orbitals and G0W0 levels, in PySCF (4 atoms): 27 s on 4 vCPUs (AMD EPYC)."]}